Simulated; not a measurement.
{"formula": "PdGeF6", "space_group": "R-3", "property": "quasiparticle band gap", "method": {"name": "G₀W₀ from r²SCAN, without phonons or spin–orbit coupling", "program": "VASP 6.6.1", "known_error": "We have no test on such magnets, and in our tests on 16 magnetic insulators of 3d metals, G₀W₀ from r²SCAN missed the measured gap, mostly an optical one, by 0.35 eV on average and by 1.1 at worst, and was usually too narrow."}, "notes": ["Whether the gap is direct is judged in the zone of the magnetic cell, which is twice as large as the crystal's primitive cell and folds its bands.", "Spin–orbit coupling on Pd could move the gap by tenths of an eV or more, either way.", "Excitations within a partly filled d shell can absorb light far below this gap.", "VASP gives the quasiparticle levels, in the ground state's magnetic order, and our own scripts extrapolate them in k-points and basis and interpolate them between k-points.", "The remaining notes are on the crystal's structure and ground state.", "r²SCAN can choose the wrong magnetic order, or give one to a crystal that really has none."], "caution": "Some of these results are doubtful; see the notes after them.", "values": {"band_gap_eV": 5.65, "gap_type": "indirect, but nearly direct", "least_direct_gap_eV": 5.69, "numerical_error_eV": 0.19, "band_gap_with_spin_orbit_eV": null, "band_gap_in_r²SCAN_eV": 2.52, "quasiparticle_weight_at_valence_top": 0.77, "quasiparticle_weight_at_conduction_bottom": 0.75}, "structure": {"cell": {"a": 5.009, "c": 13.786}, "sites": [["Pd", "3a", 0, 0, 0], ["Ge", "3b", 0, 0, 0.5], ["F", "18f", -0.0012, 0.2935, 0.5754]], "relaxed_in": "r²SCAN", "starting_structure": "a calculated one, made by putting other elements into a structure from the Materials Project or the Crystallography Open Database and relaxing it with the learned potential PET-OMat"}, "ground_state": {"method": "r²SCAN", "program": "our DFT code", "energy_above_hull_meV_per_atom": 0, "band_gap_eV": 2.52, "magnetic_order": "antiferromagnetic"}, "notes_on_the_results": {"notes": ["Other k-points, in another valley or along a flat band, lie so near an edge in energy that whether the gap is direct is too close to tell.", "By their charge within the atoms' spheres, the states at the top are 62% Pd d and 30% F p, and those at the bottom 74% Pd d and 14% F p. In these runs r²SCAN's own gap is 2.52 eV. The electrons' permittivity ε∞, in the RPA on r²SCAN's orbitals, is 2.5 on the finest mesh. The quasiparticles' weights Z are 0.77 at the top and 0.75 at the bottom.", "Convergence: meshes of 8 and 16 k-points, with the screening and the empty bands cut off at 100 eV, put the two edge states 5.71 eV apart. Extrapolating the mesh changes that by +0.01 eV, and extrapolating the basis by −0.07 eV. These steps are numerical, and only their sum is G₀W₀'s gap. The basis's effect was found on a coarse mesh, in the chemical cell with parallel spins, with cutoffs of up to 400 eV, and carried to these states by a fit on their orbitals. The gap's numerical error is about ±0.19 eV, mostly from the basis.", "With spin–orbit coupling and the spins along c, the gap is 5.60 eV. The shifts are those of like states in self-consistent r²SCAN+U, at the edges' k-points and others near them in energy. That run has a U of 4 eV, starts from the collinear filling of the d orbitals, and tries no other. These values with the coupling are unsure, since on Pd the coupling may be strong enough to reorder a shell or to bring another level to the gap, which such shifts would miss."]}, "run_times": {"this_property": ["VASP, G₀W₀@r²SCAN quasiparticle energies with their ground state, 4 runs (spin-polarised): from 56 s (8 atoms, 4 k-points, 272 bands, 100 eV screening cutoff) to 18 min (16 atoms, 16 k-points, 544 bands, 100 eV screening cutoff) on 16 vCPUs (AMD EPYC), summing to 32 min.", "VASP, G₀W₀@r²SCAN quasiparticle energies with their ground state (8 atoms, 4 k-points, 1,856 bands, 400 eV screening cutoff, spin-polarised): 14 min on 32 vCPUs (AMD EPYC).", "VASP, r²SCAN+U band energies with and without spin–orbit coupling, including ground states in r²SCAN and r²SCAN+U (16 atoms, 4 k-points, spin-polarised): 7.3 min on 16 vCPUs (AMD EPYC).", "Together these used 18 vCPU-hours."]}}